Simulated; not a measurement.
{"material": "amorphous HfSiO₄", "defect": "N in place of O", "method": "These results are calculated by density functional theory, in the hybrid HSE06 unless a key names another functional. The film is modelled by 6 periodic cells, with no surface, which were chosen from 8 for a low energy, a wide gap and few dangling bonds. First the learned potential PET-MAD-S 1.6 quenched them from the melt at about 70 K/ps, with springs to keep hot anions from pairing. r²SCAN then aged each by keeping whichever of over 100 local disturbances lowered it, and r²SCAN+rVV10 relaxed it to zero stress. Plain r²SCAN then relaxed its atoms once more. Each site is a random O atom of a cell. The film only relaxes about the defect, and isn't melted or annealed with it, so an impurity that was there during growth may be bonded otherwise. Our plane-wave PAW DFT code relaxed each charge at fixed volume and spin, first in r²SCAN (500 eV) from distorted starts and from the neighbouring charges' structures, and then in HSE06 (450 eV) from the best of those, at Γ. Spin–orbit coupling and zero-point motion are left out. Charged cells have Kumagai and Oba's correction, and vertical levels that of Gake et al., both in our own code, with the film's dielectric constants from perturbation theory in r²SCAN, at Γ in one to three of its cells.", "known_error": "In our tests, mostly on vacancies, H and main-group guests in oxides and nitrides, a site's thermodynamic level in HSE06 moved by 0.05 eV in VASP at the same structures (root mean square), by 0.2 in a cell four times as large, and by 0.2 with 60% more starts, which moved a mean of six sites by 0.1. Most hardly moved, and a few by 1 eV or more. Those starts moved HSE06's vertical levels by 0.4 eV, and formation energies in both HSE06 and r²SCAN by 0.2, apart from two sites in Si₃N₄. Where we compared them, HSE06's gaps of such cells lay from about 1.5 eV under measured ones (SiO₂ and AlN) to about 1 over (Nb₂O₅), so whether a level near an edge is in a real film's gap isn't settled.", "check_against_measurements": "In HSE06, eleven vertical levels in amorphous oxides were 0.9 eV from measured absorption, photoemission and detrapping energies (root mean square), which misses our bar of 0.6, though an absorption also has the attraction that these leave out. The error in a change was 1.2 eV, against 2.1 for predicting none. HSE06's thermodynamic levels in two silicate glasses failed against redox potentials in melts: under 80% of pairs were in order, and changes were worse than predicting none. A melt compensates each charge and these cells don't, and the errors follow the defect's charge, by about 1 eV for each unit.", "definitions": "A level is the Fermi level at which two relaxed charges are equal in energy, whatever barrier lies between them. A vertical level keeps the atoms of its first charge, and has no attraction between electron and hole. Each method's edges are its own highest filled and lowest empty levels of the same cell with nothing added. They can be tail states, and they and the film's own traps can lie on the miscoordinated atoms that a fast quench leaves. U is the level at which a charge gains an electron less that at which it loses one. It is given only at sites where every carrier is on or beside the defect, so its mean needn't be the difference of the mean levels. A carrier counts as spread if under about half of it lies in a sphere of 15 atoms' volume. So small a cell can't hold a shallow, hydrogen-like state. A state with no unpaired electron is spin-restricted. Each method has its own state of each charge, which is the lowest that it found, except that one with a spread carrier has to be 0.7 eV lower to count, and one with a carrier trapped elsewhere 0.5 eV. Charges that weren't tried can be lower, as the film itself can trap further carriers. A bond is any contact within 0.45 Å of the covalent radii's sum that no third atom bridges at over 80°. Formation energies have the Fermi level at the method's own valence edge, and exchange atoms with N₂ molecules and O₂ molecules. They leave out what the glass itself gained, where undoing the defect shows a gain.", "charges_tried": ["+1", "0", "−1"], "sites": 6, "levels": [{"charges": "+1/0", "above_valence_edge_in_hse06_ev": {"mean": 1.66, "standard_deviation": 0.75, "sites": 6}, "below_conduction_edge_in_hse06_ev": {"mean": 4.28, "standard_deviation": 0.79, "sites": 6}, "above_valence_edge_by_site_in_hse06_ev": [2.43, 0.63, 2.0, 1.61, 0.91, 2.37], "above_valence_edge_in_r2scan_ev": {"mean": 0.77, "standard_deviation": 0.6, "sites": 6}}, {"charges": "0/−1", "above_valence_edge_in_hse06_ev": {"mean": 2.28, "standard_deviation": 0.18, "sites": 6}, "below_conduction_edge_in_hse06_ev": {"mean": 3.66, "standard_deviation": 0.18, "sites": 6}, "above_valence_edge_by_site_in_hse06_ev": [2.5, 2.27, 2.37, 2.42, 2.06, 2.07], "above_valence_edge_in_r2scan_ev": {"mean": 1.52, "standard_deviation": 0.19, "sites": 6}}, {"charges": "+1/−1", "above_valence_edge_in_hse06_ev": {"mean": 1.97, "standard_deviation": 0.41, "sites": 6}, "below_conduction_edge_in_hse06_ev": {"mean": 3.97, "standard_deviation": 0.45, "sites": 6}, "above_valence_edge_by_site_in_hse06_ev": [2.46, 1.45, 2.18, 2.02, 1.49, 2.22], "above_valence_edge_in_r2scan_ev": {"mean": 1.14, "standard_deviation": 0.34, "sites": 6}}], "vertical_levels": [{"from_charge": "+1", "to_charge": "0", "above_valence_edge_in_hse06_ev": {"mean": 2.38, "standard_deviation": 0.18, "sites": 2}, "below_conduction_edge_in_hse06_ev": {"mean": 3.59, "standard_deviation": 0.24, "sites": 2}, "above_valence_edge_by_site_in_hse06_ev": [null, 2.25, null, null, 2.5, null], "notes_on_hse06": ["At 4 of the 6 sites there is no value, as a carrier lay away from the defect, the orbital nearest the gap wasn't the defect's, the changed state wasn't found on it, or a calculation failed. The mean leaves such sites out."]}, {"from_charge": "0", "to_charge": "+1", "above_valence_edge_in_hse06_ev": {"mean": -0.14, "standard_deviation": 0.13, "sites": 4}, "below_conduction_edge_in_hse06_ev": {"mean": 6.07, "standard_deviation": 0.19, "sites": 4}, "above_valence_edge_by_site_in_hse06_ev": [0.01, null, -0.21, -0.27, null, -0.09], "notes_on_hse06": ["At 2 of the 6 sites there is no value, as a carrier lay away from the defect, the orbital nearest the gap wasn't the defect's, the changed state wasn't found on it, or a calculation failed. The mean leaves such sites out.", "At 3 of the 6 sites it lies within the valence band."]}, {"from_charge": "0", "to_charge": "−1", "above_valence_edge_in_hse06_ev": {"mean": 3.85, "standard_deviation": 0.21, "sites": 6}, "below_conduction_edge_in_hse06_ev": {"mean": 2.09, "standard_deviation": 0.17, "sites": 6}, "above_valence_edge_by_site_in_hse06_ev": [3.99, 3.93, 3.98, 3.94, 3.81, 3.45]}, {"from_charge": "−1", "to_charge": "0", "above_valence_edge_in_hse06_ev": {"mean": 0.77, "standard_deviation": 0.35, "sites": 6}, "below_conduction_edge_in_hse06_ev": {"mean": 5.17, "standard_deviation": 0.38, "sites": 6}, "above_valence_edge_by_site_in_hse06_ev": [1.13, 0.22, 0.87, 1.1, 0.52, 0.8]}], "u_by_charge_in_hse06_ev": {"0": {"mean": 0.62, "standard_deviation": 0.72, "sites": 6}}, "states_in_hse06": [{"charge": "+1", "sites_by_where_its_carriers_lie": {"on or beside the defect": 6}, "sites_where_it_is_the_lowest_of_the_charges_tried_somewhere_in_the_gap": 6, "sites_by_unpaired_electrons": {"0": 4, "2": 2}, "sites_by_element_with_most_spin": {"N": 2}, "sites_with_a_new_bond_between_anions": {"N–O": 4}, "spin_on_the_added_N_where_the_state_has_unpaired_electrons": {"mean": 1.65, "standard_deviation": 0.11, "sites": 2}, "bonds_of_the_added_N": {"Si": {"mean_number": 1.3, "mean_length_angstrom": 1.77}, "Hf": {"mean_number": 1.0, "mean_length_angstrom": 2.16}, "O": {"mean_number": 0.7, "mean_length_angstrom": 1.48}}, "formation_energy_in_hse06_ev": {"mean": 3.71, "standard_deviation": 0.79, "sites": 6}, "formation_energy_in_r2scan_ev": {"mean": 4.5, "standard_deviation": 0.65, "sites": 6}}, {"charge": "0", "sites_by_where_its_carriers_lie": {"on or beside the defect": 6}, "sites_where_it_is_the_lowest_of_the_charges_tried_somewhere_in_the_gap": 5, "sites_by_unpaired_electrons": {"1": 6}, "sites_by_element_with_most_spin": {"N": 6}, "spin_on_the_added_N_where_the_state_has_unpaired_electrons": {"mean": 0.85, "standard_deviation": 0.03, "sites": 6}, "bonds_of_the_added_N": {"Si": {"mean_number": 1.3, "mean_length_angstrom": 1.72}, "Hf": {"mean_number": 1.3, "mean_length_angstrom": 2.28}}, "formation_energy_in_hse06_ev": {"mean": 5.37, "standard_deviation": 0.09, "sites": 6}, "formation_energy_in_r2scan_ev": {"mean": 5.27, "standard_deviation": 0.09, "sites": 6}}, {"charge": "−1", "sites_where_it_is_the_lowest_of_the_charges_tried_somewhere_in_the_gap": 6, "sites_by_unpaired_electrons": {"0": 6}, "bonds_of_the_added_N": {"Hf": {"mean_number": 1.5, "mean_length_angstrom": 2.1}, "Si": {"mean_number": 1.3, "mean_length_angstrom": 1.67}}, "formation_energy_in_hse06_ev": {"mean": 7.65, "standard_deviation": 0.19, "sites": 6}, "formation_energy_in_r2scan_ev": {"mean": 6.79, "standard_deviation": 0.2, "sites": 6}}], "film": {"cells": 6, "atoms_in_a_cell": {"Hf": 18, "O": 72, "Si": 18}, "atoms_of_all_its_cells_by_number_of_bonds_in_r2scan": {"Hf": {"5": 20, "6": 59, "7": 25, "8": 4}, "O": {"2": 219, "3": 196, "4": 17}, "Si": {"4": 107, "5": 1}}, "density_in_r2scan_rvv10_g_per_cm3": 5.42, "static_dielectric_constant_in_r2scan": 9.19, "electronic_dielectric_constant_in_r2scan": 3.09, "gap_in_hse06_ev": 5.94, "gap_in_r2scan_ev": 4.77, "cells_found_to_trap_one_hole_stably_with_nothing_added_in_hse06": "6 of 6", "level_of_that_hole_above_valence_edge_in_hse06_ev": {"mean": 0.82, "standard_deviation": 0.19, "sites": 6}, "cells_found_to_trap_one_electron_stably_with_nothing_added_in_hse06": "6 of 6", "level_of_that_electron_above_valence_edge_in_hse06_ev": {"mean": 5.36, "standard_deviation": 0.13, "sites": 6}}, "run_times": ["a batch of r²SCAN relaxations in our DFT code, 75 runs (108 atoms): 13 to 748 s each on 16 vCPUs (AMD EPYC, Intel Xeon).", "a batch of HSE06 relaxations in our DFT code, 34 runs (2 to 108 atoms): 13 to 423 s each on 16 vCPUs (AMD EPYC).", "a batch of HSE06 single points in our DFT code, 6 runs (108 atoms): 224 to 2,816 s each on 16 vCPUs (AMD EPYC, Intel Xeon)."]}